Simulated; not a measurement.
{"formula": "FeTi3(PO4)6", "space_group": "R3", "property": "effective masses", "method": {"name": "r²SCAN+U without spin–orbit coupling or phonons, as the bare bands' conductivity masses, averaged over each edge's carriers at 300 K", "program": "The DFT code and BoltzTraP2 26.3.1", "known_error": "Our tests don't cover masses that fail their checks, or that are from a gap under 0.1 eV."}, "notes": ["Carrier masses, by BoltzTraP2 on the DFT code's bands in r²SCAN+U without spin–orbit coupling, whose gap is 0.09 eV. They are averaged over the carriers in all of a band edge's valleys at 300 K, with one relaxation time. Below, k is in the reciprocal axes of the conventional cell. The figures in these notes are only a guide, and aren't given as values.", "These masses can depend strongly on the U, and with the same U two codes differed by a quarter in one of our tests. Real carriers in such a crystal may hop as small polarons, which are left out.", "The remaining notes are on the crystal's structure and ground state.", "In our tests on oxides, the gap in r²SCAN with a U missed measured ones by 0.5 eV on average, and was about as often too wide as too narrow.", "r²SCAN+U can choose the wrong magnetic order, or give one to a crystal that really has none."], "caution": "Some of these results are doubtful; see the notes after them.", "values": {"electron_mass_mₑ": null, "hole_mass_mₑ": null}, "structure": {"cell": {"a": 8.565, "c": 21.805}, "sites": [["Fe", "3a", 0, 0, -0.0004], ["Ti", "3a", 0, 0, 0.2181], ["Ti", "3a", 0, 0, 0.4967], ["Ti", "3a", 0, 0, 0.7158], ["P", "9b", 0.0002, 0.2849, 0.1079], ["P", "9b", -0.0028, 0.7164, 0.607], ["O", "9b", 0.0023, 0.8165, 0.2682], ["O", "9b", 0.0029, 0.8181, 0.5492], ["O", "9b", 0.0598, 0.2103, 0.7641], ["O", "9b", 0.0429, 0.2079, 0.0512], ["O", "9b", 0.1756, 0.7115, 0.3299], ["O", "9b", 0.1464, 0.4819, 0.1143], ["O", "9b", 0.1552, 0.4766, 0.8318], ["O", "9b", 0.1825, 0.7351, 0.6168]], "relaxed_in": "r²SCAN+U (U = 2.5 eV on Fe and 1.4 eV on Ti)", "starting_structure": "a calculated one from the Materials Project"}, "ground_state": {"method": "r²SCAN+U", "program": "dft", "energy_above_hull_meV_per_atom": 90, "magnetic_order": "ferromagnetic"}, "notes_on_the_results": {"notes": ["Electrons, whose edge lies at a point near k = (0.11, 0.18, 0.08): 8.21 mₑ in the ab plane and 5.17 along c, with a harmonic mean of 6.87. Their density-of-states mass, that of one band with both spins which would hold as many carriers as all their valleys do, is 5.81 mₑ. At the edge's own wavevector, the next band of its spin lies 0.19 eV higher. Among the states within 0.1 eV of the edge, that vertical distance falls to zero. The other spin's edge lies about 3.32 eV higher.", "Holes, whose edge lies at the zone-boundary point k = (0, 0, 1.5): 4.07 mₑ in the ab plane and 13.4 along c, with a harmonic mean of 5.30. Their density-of-states mass, that of one band with both spins which would hold as many carriers as all their valleys do, is 6.23 mₑ. At the edge's own wavevector, the next band of its spin lies 0.11 eV lower. Among the states within 0.1 eV of the edge, that vertical distance falls to about 0.01 eV. The other spin's edge lies about 0.16 eV lower.", "With a gap under 0.1 eV the masses are unsure, since a slight error in the levels could close it, or change a light mass greatly.", "The remaining notes are on the crystal's structure and ground state.", "The Fe ions lie on a symmetry axis and, by a rough count from the net moment, may have their d level partly filled. Uniform strains that split it led to no clearly lower state, but no run started from a Jahn–Teller distortion that alternates from ion to ion. So r²SCAN+U could have missed a gap that needs such a distortion, or an order of the orbitals or charges."]}, "run_times": {"this_property": ["r²SCAN+U single point with band energies, 6 runs (34 atoms, 6×6×6 k-mesh, spin-polarised): from 48 s (bands at 1 k-point) to 3.5 min (bands at 320 k-points) on 16 vCPUs (AMD EPYC), summing to 14 min.", "BoltzTraP2, band interpolation and Boltzmann transport (34 atoms, 17 bands, 439 irreducible k-points): 6 s on 4 vCPUs (AMD EPYC).", "Together these used 3.8 vCPU-hours."]}}